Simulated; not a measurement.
{"formula": "Rh6AuZn5", "space_group": "Immm", "property": "relaxed structure and formation energy", "method": {"name": "r²SCAN", "program": "dft", "known_error": "On alloys and other crystals with few anions or none in our tests, it missed measured formation enthalpies by 0.05 eV per atom and volumes by 1.5% on average. Its competing phases and elements may have used any of our builds. Put on one zero, their energies agreed within 0.13 meV per atom in nine of ten, but about one magnetic run in fifty ended in another state."}, "notes": ["A learned potential took the relaxation's first steps, and DFT finished it. No distortion of lower symmetry was looked for, except any that an order of spins or orbitals brings, so the crystal may be unstable against one.", "The values with spin–orbit coupling rest on a further run, with no atom moved. All the others leave it out.", "The hull is built from a list of measured and predicted phases of these elements, in the same method. Most of those were relaxed by a learned potential and then loosely by DFT, which in a few left the potential's cell as it was.", "In our tests the cohesive energies of 22 transition metals missed by 0.4 eV per atom on average, and a compound carries its elements' errors in proportion.", "The states at the Fermi level are averaged over about 0.1 eV.", "A label such as Rh1 counts that element's sites, in the structure's order.", "The formation energy is relative to fcc Rh, fcc Au and hcp Zn.", "Our list of phases has no other structure of this formula, so none was compared."], "values": {"formation_energy_eV_per_atom": -0.302, "energy_above_hull_meV_per_atom": 68, "cohesive_energy_eV_per_atom": 3.92, "band_gap_eV": 0.0, "states_at_fermi_level_per_eV_per_atom": 0.78, "unenhanced_sommerfeld_coefficient_mJ_per_K2_per_mol_of_atoms": 1.84, "density_g_per_cm3": 11.48, "volume_Å3_per_atom": 13.75, "magnetic_order": "none", "formation_energy_with_spin_orbit_eV_per_atom": -0.307, "band_gap_with_spin_orbit_eV": 0.0, "states_at_fermi_level_with_spin_orbit_per_eV_per_atom": 0.77, "dimensions_of_bonding": 3, "is_polar": false, "nearest_neighbours_Å": {"Rh–Zn": 2.56, "Rh–Au": 2.68}, "neighbours": {"Rh1": "6 Zn (2 at 2.56, 2 at 2.59 and 2 at 2.63 Å), 2 Au at 2.68 Å and 5 Rh (1 at 2.83 and 4 at 3.03 Å)", "Rh2": "7 Zn at 2.58 to 2.65 Å, 1 Au at 2.68 Å and 5 Rh (1 at 2.94, 2 at 2.95 and 2 at 3.03 Å)", "Au": "8 Rh at 2.68 Å and 6 Zn (4 at 2.96 and 2 at 3.05 Å)", "Zn1": "8 Rh (4 at 2.56 and 4 at 2.62 Å), 4 Zn at 3.04 Å and 2 Au at 3.05 Å", "Zn2": "8 Rh (2 at 2.60, 2 at 2.63 and 4 at 2.65 Å), 2 Au at 2.96 Å and 4 Zn (2 at 3.02 and 2 at 3.05 Å)", "Zn3": "8 Rh (2 at 2.58 and 6 at 2.59 Å) and 6 Zn (2 at 3.02, 2 at 3.04 and 2 at 3.05 Å)"}, "lowest_mixture_of_other_formulas": [{"formula": "Rh5AuZn6", "space_group": "Immm", "share_of_atoms": 0.833, "formation_energy_eV_per_atom": -0.444, "structure_is_from": "Alexandria"}, {"formula": "Rh", "share_of_atoms": 0.153}, {"formula": "Au", "share_of_atoms": 0.014}], "energy_above_that_mixture_meV_per_atom": 68}, "structure": {"cell": {"a": 4.255, "b": 6.091, "c": 12.735}, "sites": [["Rh", "4g", 0, 0.2676, 0], ["Rh", "8l", 0, 0.2413, 0.3301], ["Au", "2b", 0, 0.5, 0.5], ["Zn", "2c", 0.5, 0.5, 0], ["Zn", "4i", 0, 0, 0.1616], ["Zn", "4j", 0.5, 0, 0.3299]], "relaxed_in": "r²SCAN", "before_relaxation": {"source": "a calculated one from the Alexandria database", "space_group": "Immm", "cell": {"a": 4.306, "b": 6.173, "c": 12.88}, "sites": [["Rh", "4g", 0, 0.2674, 0], ["Rh", "8l", 0, 0.2418, 0.3303], ["Au", "2b", 0, 0.5, 0.5], ["Zn", "2c", 0.5, 0.5, 0], ["Zn", "4i", 0, 0, 0.1614], ["Zn", "4j", 0.5, 0, 0.3299]]}}, "notes_on_the_results": {"notes": ["No lower state came from starting with parallel or opposed spins."]}, "run_times": {"relaxation_and_ground_state": ["The learned potential PET-MAD, first guess at the structure, which DFT may not use (12 atoms): 18 s on 4 vCPUs (AMD EPYC).", "r²SCAN single point, 9 runs (12 atoms): from 16 s (192 k-points, light settings) to 45 s (192 k-points, spin-polarised, light settings) on 4 vCPUs (Intel Xeon), summing to 4.8 min.", "r²SCAN single point, 2 runs (24 atoms, 96 k-points, spin-polarised, light settings): 15 to 16 s each on 16 vCPUs (AMD EPYC).", "r²SCAN relaxation (12 atoms, 243 k-points, 5 steps): 9 s on 16 vCPUs (AMD EPYC).", "r²SCAN single point with band energies (12 atoms, 243 k-points, bands at 210 k-points): 11 s on 16 vCPUs (AMD EPYC).", "r²SCAN single point with density of states (12 atoms, 135 k-points, 1,080-point k-mesh for the density of states): 13 s on 16 vCPUs (Intel Xeon).", "r²SCAN+SOC single point with density of states (12 atoms, 135 k-points, 1,080-point k-mesh for the density of states): 20 s on 16 vCPUs (AMD EPYC).", "Together these used 43 vCPU-minutes."]}}